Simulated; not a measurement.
{"formula": "U4Tc7Ge6", "space_group": "Im-3m", "property": "plasma frequency and Fermi velocity", "method": {"name": "r²SCAN", "program": "The DFT code and BoltzTraP2 26.3.1", "known_error": "In our tests on 28 metals, its plasma frequencies missed the measured ones by 13% in the median and were mostly too high, most of all in the magnets Fe and FeSn, at 1.7 and 2.6 times the measured."}, "notes": ["BoltzTraP2 interpolated the bands from 35 irreducible k-points. The sums over the Fermi surface are at 300 K, without spin–orbit coupling. The plasma frequency is Drude's, unscreened. All electrons are taken to have one mean free path λ, which isn't calculated. Correlations that make electrons heavier are left out.", "In reality an actinide's 5f bands are much changed by spin–orbit coupling and by correlation, which are left out, so these figures are only a rough guide wherever those bands reach the Fermi level.", "These are the figures of the magnetic order that is given, and can change much with that order.", "The remaining notes are on the crystal's structure and ground state.", "A partly filled 5f shell has several states in r²SCAN, and a calculation can end in one that is up to 0.1 eV per atom above the lowest, with another gap and another ranking of the magnetic orders. In our tests, r²SCAN's volumes for metals with moments on uranium ran from 4% too small to 7% too large.", "DFT can miss strong correlation in the 5f bands of uranium, so the real states at the Fermi level may be quite different.", "r²SCAN can give a metal moments that are too large, or that the real one lacks, and can choose the wrong order."], "caution": "The crystal's structure or ground state is in some doubt; see the notes after the results.", "structure": {"cell": {"a": 8.32}, "sites": [["U", "8c", 0.25, 0.25, 0.25], ["Tc", "2a", 0, 0, 0], ["Tc", "12d", 0.25, 0, 0.5], ["Ge", "12e", 0.3097, 0, 0]], "relaxed_in": "r²SCAN", "starting_structure": "a calculated one from the Materials Project"}, "values": {"plasma_frequency_eV": 2.21, "rms_fermi_velocity_1e5_m_per_s": 2.67, "resistivity_times_mean_free_path_1e-16_ohm_m2": 31.9, "spin_polarisation_of_current_percent": -59}, "ground_state": {"method": "r²SCAN", "program": "dft", "energy_above_hull_meV_per_atom": 0, "magnetic_order": "ferromagnetic"}, "notes_on_the_results": {"notes": ["The mean plasma frequency is 1.00 eV for the majority spin and 1.97 eV for the minority spin, which add in squares. In these sums the two spins have 0.27 and 0.18 states per eV and atom, with root-mean-square velocities of 1.56 and 3.78 × 10⁵ m/s. With one relaxation time, the current's spin polarisation is 59%, in favour of the minority spin.", "The remaining notes are on the crystal's structure and ground state.", "The ground state's moments on uranium are the spins alone, without the orbital moments that spin–orbit coupling brings. The real moments on uranium, and their order, may be quite different, and in many such metals they vanish.", "Spin–orbit coupling takes the ground state's density of states at the Fermi level from 0.50 to 0.66 per eV per atom. So large a change may come from a sharp peak, and is then unreliable.", "Spin–orbit coupling takes the ground state's largest spin moment from 1.17 to 0.79 μB."]}, "run_times": {"this_property": ["r²SCAN single point with band energies, 3 runs (17 atoms, 8×8×8 k-mesh, spin-polarised): from 22 s (bands at 20 k-points) to 1.8 min (bands at 320 k-points) on 16 vCPUs (AMD EPYC), summing to 2.6 min.", "BoltzTraP2, band interpolation and Boltzmann transport, 2 runs (17 atoms): 7 s (23 bands, 20 irreducible k-points) and 7 s (24 bands, 35 irreducible k-points) on 4 vCPUs (AMD EPYC).", "Together these used 43 vCPU-minutes."]}}